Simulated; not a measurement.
{"subject": "Diffusion of one Co adatom on 4H-SiC(0001), with one H on each top Si atom", "series": ["Adatoms on 4H-SiC(0001), with one H on each top Si atom, in which the adatom changes"], "substrate": "The cell has C₄₈H₂₄Si₄₈ and one adatom, in 10.65 × 10.65 Å at 120°, and is 26.3 Å high. The slab was cut from the bulk crystal, with 4 bilayers and an H-capped back. The lowest bilayer and its H are held. Its lattice constants are r²SCAN+rVV10's. It ends on a hexagonally stacked bilayer, which is one of this polytype's two sorts of terrace. The clean slab was relaxed in each semilocal method, also from one random shake, which found nothing lower by over 0.02 eV.", "method": {"r²SCAN+rVV10": "Plane-wave PAW in the DFT code, with a cutoff of 510 eV (the middle of a smooth one), 2 × 2 k-points centred on Γ, Gaussian smearing of 0.01 eV extrapolated to zero, and a dipole correction. Spin is collinear, with a free moment. Each site and saddle is converged to 0.03 eV/Å on DFT's own forces, and each saddle's DFT curvature along its path is negative or nearly zero, unless a doubt says otherwise. Forces had an SCF tolerance of 1e-6 eV an atom, which is looser than the default. Each energy had the default, and the program's search for lower electronic states.", "rev-vdW-DF2": "Converged in the same way in the same cell, with a cutoff of 510 eV. Its points began at r²SCAN+rVV10's, and it had no search of its own for other sites or paths.", "PBEsol": "Converged in the same way in the same cell, with a cutoff of 510 eV. r²SCAN+rVV10's points didn't give its barriers, so it had a search of its own, from those paths.", "HSE06+D3(BJ)": "Single points on r²SCAN+rVV10's structures, at 510 eV, with the search for lower electronic states. D3 has its published weights, under which its coefficients can jump along a path, so the barriers are HSE06's without it. Only each route's highest saddle was repeated.", "search": "The learned potential PET-OMat-S v1.0.0 and then PET-OMAD-S v1.0.0, corrected to this case's 28 r²SCAN+rVV10 points, proposed the structures. From 6 unlike places it found 2 sites and traced 3 paths between sites. Exchange with the surface's atoms isn't covered. Every energy here is DFT's, but which sites a saddle joins, and the stability of each point in other directions, rest on that corrected potential. Two uncorrected potentials also relaxed starts on and between the surface's caps, and gave no new low site. Routes that stop at a minimum beneath the surface weren't sought.", "left_out": "The energies have no zero-point or thermal part, and no spin–orbit coupling. The cell is neutral, and the surface has no defects but those named."}, "known_errors": ["Against 87 measured barriers on flat faces, mostly of metals, r²SCAN+rVV10's median error is 26% (0.08 eV), more often too high than too low, which misses our mark of 20%. Between cases that share an adatom or a substrate and differ by over 0.1 eV, it has the right order in 169 of 186 pairs, with a mean error of 47% of the mean difference. The measurements have errors too, and those of different laboratories sometimes differ severalfold. Only 9 of them aren't on metals (Ge(001), Si(001), TiO2(110), graphene), and there the median error is 31% (0.09 eV), or 26% in PBEsol.", "Against 26 measured adsorption energies of metal atoms, nearly all on metals, r²SCAN+rVV10's median error is 26% (0.53 eV; always guessing the measured median gives 15%), and it binds too strongly in 21. That misses our mark of 10%.", "A harder search from other starts, begun on another potential, was made for 19 random cases of this sort (4 slower ones, on the less symmetric faces above all, had not ended, and may do worse). It changed 1 of 18 barriers by over 0.03 eV (+0.12 eV), and 3 more had a value in only one of the searches. Rearranged structures are only met by chance, and it met one over 0.1 eV below the usual search's lowest in 4 of those cases. In one its lowest site was 0.1 eV (3%) lower.", "Thicker or wider slabs of this sort weren't tried with an adatom."], "meanings": "An adsorption energy is from the clean slab and the free atom, and is negative where the atom binds. A barrier for hopping is the highest saddle on the lowest route that was found from the adatom's lowest site to a copy of it, less that site's energy. A structure counts as rearranged, and not as a site, if an atom of the slab has left its place, or if the adatom lies over 2 Å below where it would touch the slab from above (by covalent radii). Hydrogen isn't counted in that height, and at a site the hydrogens may have turned, and one may have left its atom, by up to 4.2 Å.", "doubts": ["Some of these results are doubtful; see the notes after them."], "energies_eV": {"barrier for hopping, in the easiest direction": {"r²SCAN+rVV10": 0.736, "rev-vdW-DF2": 0.654, "PBEsol": 0.908, "HSE06": 0.656}, "adsorption energy": {"r²SCAN+rVV10": -2.375, "rev-vdW-DF2": -2.66, "PBEsol": -3.664, "HSE06+D3(BJ)": -1.581}, "adsorption energy in a structure with a surface bond to H opened": {"r²SCAN+rVV10": -1.482, "rev-vdW-DF2": -1.393}}, "agreement_between_methods": ["The barrier for hopping spans 0.254 eV among these 4 methods, or 34% of their mean size.", "The adsorption energy spans 2.083 eV among these 4 methods, or 81% of their mean size.", "The adsorption energy in a structure with a surface bond to H opened spans 0.089 eV among these 2 methods, or 6% of their mean size.", "They agree on the sign of each energy that more than one of them gives."], "rates_per_second": {"about": "At 25, 100, 250 and 400 °C, for crossing one copy of that saddle from the site that its barrier counts from, by transition-state theory with no tunnelling or recrossing. The prefactors haven't been checked against measurements, and an error of 0.1 eV in a barrier changes a rate 49-fold at 25 °C and 5.6-fold at 400 °C.", "hopping, in the easiest direction": {"prefactor": "6.2e12, 7.8e12, 1.1e13, 1.4e13 (assumed to be kT/h, so these rates may be tenfold off or more)", "r²SCAN+rVV10": "2.3e0, 8.9e2, 8.9e5, 4.3e7", "rev-vdW-DF2": "5.5e1, 1.1e4, 5.5e6, 1.8e8", "PBEsol": "2.8e-3, 4.2e0, 2.0e4, 2.2e6", "HSE06": "5.1e1, 1.1e4, 5.2e6, 1.7e8", "fastest_over_slowest": "2.0e4, 2.7e3, 2.8e2, 80"}}, "routes_in_r²SCAN+rVV10": {"barrier for hopping, in the easiest direction": "Routes of this height span the whole plane. On the corrected potential one of them has 3 moves, of 1.5, 0.6 and 1.5 Å, and advances by (2.7, 1.5) Å."}, "sites_and_saddles_in_r²SCAN+rVV10": {"lowest site": {"nearest_neighbours_A": "3 H at 1.65, 1 C at 2.09, 2 Si at 2.24, 1 Si at 2.25", "height_over_the_clean_slab's_outermost_atom_A": -0.12, "most_displaced_atom_of_the_slab": "H, by 0.17 Å", "adatom's_Bader_charge_e": 0.09, "adatom's_Hirshfeld_moment_muB": 1.03, "cell's_moment_muB": 1.0, "highest_filled_and_lowest_empty_level_at_the_sampled_k_points_from_the_vacuum_eV": {"r²SCAN+rVV10": [-4.74, -3.26], "HSE06+D3(BJ)": [-5.32, -3.04]}, "atoms_around_the_adatom_A": "Co 0.00 0.00 0.00; H 0.82 1.42 0.22; H -1.64 0.00 0.22; H 0.82 -1.42 0.22; C 0.00 0.00 -2.09; Si 0.88 1.52 -1.40; Si -1.76 0.00 -1.40; Si 0.88 -1.52 -1.40; H -1.78 3.09 0.13; H 3.57 0.00 0.13; H -1.78 -3.09 0.13; C 0.01 3.07 -1.98; C 2.66 1.54 -1.98; C -2.67 1.53 -1.98; C 2.66 -1.54 -1.98; C -2.67 -1.53 -1.98; C 0.01 -3.08 -1.98; Si -1.77 3.07 -1.35; Si 3.54 0.00 -1.35; Si -1.77 -3.07 -1.35; Si 0.00 0.00 -3.92"}, "saddle of the hop": {"energy_over_the_lowest_site_eV": 0.736, "nearest_neighbours_A": "2 H at 1.67, 1 H at 1.70, 1 Si at 2.34, 1 Si at 2.36, 1 Si at 2.37", "height_over_the_clean_slab's_outermost_atom_A": 0.18, "most_displaced_atom_of_the_slab": "H, by 0.25 Å", "adatom's_Bader_charge_e": 0.12, "adatom's_Hirshfeld_moment_muB": 1.15, "cell's_moment_muB": 1.0, "highest_filled_and_lowest_empty_level_at_the_sampled_k_points_from_the_vacuum_eV": {"r²SCAN+rVV10": [-4.53, -3.11], "HSE06+D3(BJ)": [-4.87, -2.86]}, "adatom's_rough_share_of_the_motion_along_the_path": 0.33, "atoms_around_the_adatom_A": "Co 0.00 0.00 0.00; H -0.65 -1.54 -0.04; H 1.66 -0.18 -0.04; H -0.84 1.48 -0.04; Si -0.81 1.42 -1.67; Si -0.79 -1.48 -1.67; Si 1.69 -0.04 -1.67; C -1.78 -0.03 -2.34; C 0.94 1.54 -2.34; C 0.94 -1.60 -2.36; H -3.49 -0.04 -0.19; H 1.79 3.02 -0.19; H 1.79 -3.08 -0.19; Si -3.53 -0.03 -1.68; Si 1.81 3.05 -1.68; Si 1.81 -3.12 -1.68; C -1.72 3.01 -2.23; C -1.72 -3.06 -2.22; C 3.53 -0.03 -2.22"}, "other site 1": {"energy_over_the_lowest_site_eV": 0.67, "nearest_neighbours_A": "2 H at 1.62, 1 H at 1.84, 2 Si at 2.28, 1 Si at 2.66", "height_over_the_clean_slab's_outermost_atom_A": 0.22, "most_displaced_atom_of_the_slab": "H, by 0.33 Å", "adatom's_Bader_charge_e": 0.11, "adatom's_Hirshfeld_moment_muB": 1.13, "cell's_moment_muB": 1.0, "highest_filled_and_lowest_empty_level_at_the_sampled_k_points_from_the_vacuum_eV": {"r²SCAN+rVV10": [-4.6, -3.08]}, "atoms_around_the_adatom_A": "Co 0.00 0.00 0.00; H -1.23 1.05 -0.02; H 1.53 -0.54 -0.03; H -0.92 -1.59 -0.17; Si -0.99 1.15 -1.70; Si 1.49 -0.28 -1.70; Si -1.01 -1.76 -1.72; C 0.75 1.30 -2.42; C -1.96 -0.29 -2.38; C 0.73 -1.85 -2.38; H 1.58 2.73 -0.24; Si 1.61 2.79 -1.74; H 1.59 -3.34 -0.23; H -3.68 -0.29 -0.23; C -1.91 2.74 -2.26; C 3.33 -0.29 -2.26; Si -3.72 -0.29 -1.72; Si 1.61 -3.37 -1.72"}, "structure with a surface bond to H opened": {"found": "Apart from the search, by a relaxation that began with the atom inside such a bond. Here one Si–H bond has gone from 1.49 to 3.63 Å, with that H 1.55 Å from the adatom. Any other method relaxed this structure.", "nearest_neighbours_A": "1 H at 1.55, 2 H at 1.81, 1 Si at 2.35, 1 C at 2.55, 2 Si at 2.68", "height_over_the_clean_slab's_outermost_atom_A": 0.36, "most_displaced_atom_of_the_slab": "H, by 2.41 Å, with its neighbours 1 Co at 1.55 Å", "adatom's_Hirshfeld_moment_muB": 2.36, "atoms_around_the_adatom_A": "Co 0.00 0.00 0.00; H 0.04 0.07 1.55; H -1.76 -0.20 -0.36; H 0.71 -1.63 -0.36; Si 0.77 1.34 -1.77; C -0.11 -0.20 -2.54; Si -1.87 -0.19 -1.92; Si 0.77 -1.71 -1.92; H -1.89 2.89 -0.35; H 3.44 -0.19 -0.35; H -1.88 -3.26 -0.36; C -0.10 2.89 -2.46; C 2.55 1.35 -2.46; Si -1.87 2.89 -1.84; Si 3.44 -0.18 -1.84; C -2.77 1.35 -2.46; C 2.55 -1.72 -2.46; C -2.77 -1.73 -2.46; C -0.11 -3.27 -2.46; Si -1.89 -3.27 -1.85"}}, "in_the_other_searches": {"PBEsol": {"lowest site": {"nearest_neighbours_A": "3 H at 1.64, 1 C at 2.07, 3 Si at 2.24", "size_of_the_adatom's_moment_muB": 0.94}, "saddle of the easiest hop": {"nearest_neighbours_A": "2 H at 1.59, 2 Si at 2.24", "size_of_the_adatom's_moment_muB": 1.01}}}, "clean_surface": {"band_edges_on_a_Γ_centred_3x3_mesh_from_the_vacuum_eV": {"r²SCAN+rVV10": [-6.13, -3.29], "HSE06+D3(BJ)": [-6.49, -3.07]}, "the_same_at_the_k_points_of_the_adatom's_runs,_which_can_miss_the_edges": {"r²SCAN+rVV10": [-6.13, -3.29], "HSE06+D3(BJ)": [-6.49, -3.07]}}, "free_atom": {"moment_muB": {"r²SCAN+rVV10": 3.0, "rev-vdW-DF2": 3.0, "PBEsol": 3.0, "HSE06+D3(BJ)": 3.0}}, "notes_on_the_results": {"doubts": ["The search's lowest site opens no bond of the surface's caps. A separate start, with the atom inside one of the surface's bonds to H, ended with one Si–H bond open, 0.89 eV higher in r²SCAN+rVV10. That is only a local minimum, and other such structures, which can be far lower, weren't sought.", "For the saddle of the hop, the program warned in HSE06+D3(BJ) that D3's coefficients switch near this geometry, which affects the adsorption energy."]}, "run_times": ["r²SCAN+rVV10 relaxation of a clean slab (120 atoms): 69 s on 16 vCPUs (AMD EPYC).", "search for sites and paths on the learned potential PET-OMat-S v1.0.0 (121 atoms): 125 s on 16 vCPUs (AMD EPYC).", "r²SCAN+rVV10 single points that steer the search in the DFT code, 5 runs (121 atoms): 169 to 344 s each on 16 vCPUs (AMD EPYC 9755, Intel Xeon).", "search for sites and paths on the learned potential PET-OMAD-S v1.0.0, corrected to the DFT points so far, 6 runs (121 atoms): 106 to 211 s each on 16 vCPUs (AMD EPYC, Intel Xeon).", "r²SCAN+rVV10 points that settle a minimum, and its search for lower states, in the DFT code, 2 runs (121 atoms): 263 to 304 s each on 16 vCPUs (AMD EPYC, Intel Xeon).", "r²SCAN+rVV10 points that settle a saddle, and its search for lower states, in the DFT code, 2 runs (121 atoms): 768 to 1,051 s each on 16 vCPUs (Intel Xeon).", "search for sites between the caps, on the learned potential PET-OMat-S v1.0.0 (121 atoms): 33 s on 16 vCPUs (Intel Xeon).", "search for sites between the caps, on the learned potential PET-MAD-S v1.6.0 (121 atoms): 101 s on 16 vCPUs (Intel Xeon).", "r²SCAN+rVV10 single point of a clean slab, with the search for lower states, in the DFT code (120 atoms): 82 s on 16 vCPUs (AMD EPYC).", "r²SCAN+rVV10 states of a free atom in the DFT code (1 atoms): 152 s on 8 vCPUs (AMD EPYC).", "r²SCAN+rVV10 single point of a clean slab, for its band edges, in the DFT code (120 atoms): 12 s on one H200.", "r²SCAN+rVV10 points that settle a minimum, and its search for lower states, in the DFT code (121 atoms): 106 s on one H100.", "rev-vdW-DF2 relaxation of a clean slab, 2 runs (120 atoms): 32 to 186 s each on 16 vCPUs (Intel Xeon, Intel Xeon 6975P-C).", "rev-vdW-DF2 points that settle a minimum, and its search for lower states, in the DFT code (121 atoms): 38 s on one H100.", "PBEsol relaxation of a clean slab, 2 runs (120 atoms): 14 to 62 s each on 16 vCPUs (AMD EPYC, Intel Xeon 6975P-C).", "PBEsol points that settle a minimum, and its search for lower states, in the DFT code (121 atoms): 81 s on one H100.", "rev-vdW-DF2 single point of a clean slab, with the search for lower states, in the DFT code (120 atoms): 129 s on 16 vCPUs (Intel Xeon).", "rev-vdW-DF2 states of a free atom in the DFT code (1 atoms): 67 s on 8 vCPUs (AMD EPYC).", "rev-vdW-DF2 points that settle a minimum, and its search for lower states, in the DFT code (121 atoms): 147 s on 16 vCPUs (AMD EPYC).", "rev-vdW-DF2 points that settle a saddle, and its search for lower states, in the DFT code, 2 runs (121 atoms): 297 to 521 s each on 16 vCPUs (Intel Xeon).", "PBEsol single point of a clean slab, with the search for lower states, in the DFT code (120 atoms): 102 s on 16 vCPUs (Intel Xeon).", "PBEsol states of a free atom in the DFT code (1 atoms): 52 s on 8 vCPUs (AMD EPYC).", "PBEsol points that settle a minimum, and its search for lower states, in the DFT code, 2 runs (121 atoms): 164 to 192 s each on 16 vCPUs (Intel Xeon, Intel Xeon 6975P-C).", "PBEsol points that settle a saddle, and its search for lower states, in the DFT code, 2 runs (121 atoms): 321 to 328 s each on 16 vCPUs (Intel Xeon, Intel Xeon 6975P-C).", "PBEsol single points that steer the search in the DFT code (121 atoms): 102 s on 16 vCPUs (Intel Xeon 6975P-C).", "HSE06+D3(BJ) single point of a clean slab, with the search for lower states, in the DFT code (120 atoms): 382 s on 32 vCPUs (AMD EPYC).", "HSE06+D3(BJ) states of a free atom in the DFT code (1 atoms): 136 s on 8 vCPUs (AMD EPYC).", "HSE06+D3(BJ) single point of a clean slab, for its band edges, in the DFT code (120 atoms): 96 s on 32 vCPUs (AMD EPYC 9755).", "HSE06+D3(BJ) single points, with the search for lower states, in the DFT code (121 atoms): 72 s on one H100."]}